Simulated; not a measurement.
{"molecule": "SbFCl2", "what": "The cross section and rate for the ionisation of dichlorofluoroantimony by electrons, with its polarisability, in the gas", "formula": "Cl2FSb", "about": "Each species is calculated as one molecule in vacuum, in its lowest form found. Molecules are chosen to fill series, and some have never been made.", "series": ["The ions of MFCl2, in the gas", "The ions of SbCl2X, in the gas", "The ions of SbFX2, in the gas", "The ions of SbF₃₋ₙClₙ, in the gas", "The ions of SbFClₙ, in the gas"], "method": {"structure": "The lowest form found of the neutral, a singlet, from starts that the learned potential OrbMol-v2 proposed. It was relaxed in ωB97X-D3(BJ), in PySCF.", "cross_section": "The binary-encounter-Bethe (BEB) model of Kim and Rudd (Phys. Rev. A 50, 3954), a formula with no fitted constant, on the binding and kinetic energies of Hartree–Fock orbitals from PySCF 2.15.1. Those are in def2-TZVP. The level with the largest share (91%) of the orbital that ωB97X-D3(BJ)'s ion lacks is moved to ωB97M-V's vertical ionisation energy, as is any that lies above that, and the others keep Hartree–Fock's energies, which are often too deep. The rates depend strongly on those levels, so they're rougher than the peak. It's the total over all the ions that a collision gives, but leaves out excitation followed by autoionisation. Orbitals of like energies are listed together. Atoms beyond Ne have that basis uncontracted, and SBKJC core potentials, after Huo and Kim (Chem. Phys. Lett. 319, 576). Ionisation from those cores is left out.", "on_G₀W₀'s_levels": "The same sum, on ωB97X-D3(BJ)'s orbitals in that basis, with their binding energies from PySCF's G₀W₀ (density-fitted, by analytic continuation), and with no level moved. Each estimates a band of the photoelectron spectrum, without spin–orbit coupling, though beyond about 20 eV a real band often breaks up into satellites. Levels that DFT puts deeper than 40 eV only keep DFT's energies, and are marked so. A level's make-up is Löwdin's, in the free atoms' orbitals.", "dipole_and_polarisability": "ωB97M-V without its VV10 term, in PySCF, with all electrons in x2c-TZVPPall and diffuse functions. The polarisability is the electronic part alone, from the dipole in small static fields."}, "checks_against_measurements": ["On 13 measured peak cross sections of main-group molecules (etchants, CO2 and halides of Si, Ga, Ge and Sn), BEB on Hartree–Fock's levels is off by a mean of 1.54 Å² (20.6%), and it misses the limits that were set beforehand (20% in values, 50% in their differences, and 85% of those with the right sign). Its mean signed error is -9.8%, and its largest is 3.71 Å². Its differences between related molecules are 38% off, and 10 of the 11 that are clearly not zero have the right sign. On those 13, BEB on G₀W₀'s levels is off by 22.7%, and misses the limits too. On 7 more (alcohols, oxides of nitrogen and C2H2), which are too few to judge, the two are off by 12.5% and 20.6%, or 16.1% and 19.5% with a rough value for SiMe4.", "The rates, and the cross sections away from the peak, aren't checked.", "On 240 measured photoelectron bands up to 20 eV, of 50 small closed-shell molecules with no metal (matched in order), G₀W₀ is off by a mean of 0.24 eV (1.6%) and at most 1.0 eV, which passes the limit of 3% that was set beforehand. On 58 measured first bands of closed shells, many with heavy atoms, G₀W₀ is off by a mean of 0.15 eV (1.3%) and at most 0.5 eV, which passes the limit of 3% that was set beforehand. Radicals' aren't checked.", "On 16 measured polarisabilities (of hydrides, halides, three metallocenes and OsO4), ωB97M-V is off by a mean of 0.31 Å³ (3.6%), which passes the limit of 6% that was set beforehand, as do its trends. It had no case like this one, so this counts as unchecked."], "vertical_ionisation_energy_eV": {"ωB97M-V": 11.02, "PBE0-D3(BJ)": 10.88, "r²SCAN-D4": 10.77, "B2GP-PLYP-D3(BJ)": 10.98, "CCSD(T)": 11.01}, "Hartree–Fock_orbitals_[binding_eV,kinetic_eV,electrons]": [[11.4, 22.4, 2, "moved to the ionisation energy"], [12.7, 24.3, 2], [13.0, 24.0, 2], [13.4, 24.6, 2], [13.9, 21.8, 2], [14.7, 25.9, 2], [17.0, 49.3, 2], [17.7, 76.4, 4], [21.0, 38.0, 2], [29.7, 14.7, 2], [30.4, 13.6, 2], [42.4, 103.0, 2], [715.1, 1013.4, 2]], "BEB_cross_section_Å²": {"12 eV": 0.124, "15 eV": 1.07, "20 eV": 3.47, "30 eV": 6.89, "50 eV": 9.73, "70 eV": 10.4, "100 eV": 10.1, "200 eV": 8.01, "500 eV": 4.71, "1000 eV": 2.85}, "its_peak": {"eV": 74, "Å²": 10.4}, "BEB_rate_coefficient_for_Maxwellian_electrons_m³_per_s": {"kT = 2 eV": {"value": 1.5e-16, "with_the_methods'_highest_and_lowest_ionisation_energies": [1.5e-16, 1.6e-16]}, "kT = 3 eV": {"value": 1.5e-15, "with_the_methods'_highest_and_lowest_ionisation_energies": [1.5e-15, 1.6e-15]}, "kT = 5 eV": {"value": 1.2e-14, "with_the_methods'_highest_and_lowest_ionisation_energies": [1.2e-14, 1.2e-14]}, "kT = 10 eV": {"value": 6.7e-14, "with_the_methods'_highest_and_lowest_ionisation_energies": [6.7e-14, 6.9e-14]}}, "on_G₀W₀'s_levels": {"G₀W₀_levels_[binding_eV,kinetic_eV,electrons,make-up]": [[11.1, 25.9, 2, "51% Cl 3p, 20% Sb 5s"], [11.9, 24.6, 2, "99% Cl 3p"], [12.2, 25.5, 2, "97% Cl 3p"], [12.5, 27.7, 2, "88% Cl 3p"], [13.1, 27.0, 2, "76% Cl 3p"], [13.8, 41.0, 2, "61% Cl 3p, 29% F 2p"], [15.2, 69.7, 2, "81% F 2p"], [15.5, 58.2, 4, "62% F 2p, 22% Cl 3p"], [19.1, 28.7, 2, "43% Sb 5s, 21% F 2p"], [25.1, 14.8, 2, "90% Cl 3s"], [26.0, 13.8, 2, "79% Cl 3s"], [36.1, 102.9, 2, "90% F 2s"], [673.4, 1012.9, 2, "100% F 1s", "DFT's"]], "BEB_cross_section_Å²": {"12 eV": 0.103, "15 eV": 1.42, "20 eV": 4.15, "30 eV": 7.92, "50 eV": 11.0, "70 eV": 11.6, "100 eV": 11.2, "200 eV": 8.88, "500 eV": 5.19, "1000 eV": 3.14}, "its_peak": {"eV": 73, "Å²": 11.6}, "BEB_rate_coefficient_for_Maxwellian_electrons_m³_per_s": {"kT = 2 eV": 1.9e-16, "kT = 3 eV": 1.9e-15, "kT = 5 eV": 1.4e-14, "kT = 10 eV": 7.8e-14}, "agreement": "Its first level, at 11.14 eV, is 1% above ωB97M-V's vertical ionisation energy without its spin–orbit shift. Its peak is 12% above that on Hartree–Fock's levels, and its rate at kT = 3 eV is 24% above theirs."}, "in_ωB97M-V": {"dipole_moment_D": 2.94, "mean_polarisability_Å³": 10.0}, "atoms_in_ωB97X-D3(BJ)_Å": "Sb 0.000 0.000 0.000; F 1.663 0.905 0.129; Cl -0.775 1.216 -1.808; Cl 0.819 -1.806 -1.189", "run_times": ["ωB97X-D3(BJ) relaxations of a neutral species, with its vibrations, and its single points in four functionals and with spin–orbit coupling, and its ions at that structure, its Hartree–Fock orbitals and its dipole in small fields, in PySCF (4 atoms): 281 s on 4 vCPUs (AMD EPYC).", "ωB97X-D3(BJ) single points of a neutral and its cation, with the neutral's Hartree–Fock orbitals and G0W0 levels, in PySCF (4 atoms): 49 s on 4 vCPUs (AMD EPYC)."]}